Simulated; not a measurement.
{"formula": "Hg3AsS4Cl", "space_group": "P6_3mc", "property": "relaxed structure and ground state", "method": {"name": "optB86b-vdW", "program": "VASP 6.6.1", "in_general": "The crystal is relaxed with density functional theory in VASP, a plane-wave PAW code, using optB86b-vdW, a nonlocal van der Waals functional, with spin. DFT starts from a learned potential's guess (PET-MAD or PET-OMat) where that lies near the starting structure, and from the starting structure too where the guess goes far. A few collinear magnetic orders are tried wherever a moment survives, and the relaxation keeps the starting symmetry unless such an order lowers it. All this is at 0 K, for perfectly ordered crystals, without zero-point energy, spin–orbit coupling or a Hubbard U. VASP gives the energies, forces and stresses, and our own optimiser moves the atoms and the cell, with the stress corrected for the finite cutoff."}, "structure": {"cell": {"a": 7.522, "c": 8.941}, "sites": [["Hg", "6c", 0.4963, 0.5037, 0], ["As", "2a", 0, 0, 0.022], ["S", "2b", "1/3", "2/3", 0.1433], ["S", "6c", 0.1481, 0.8519, 0.3808], ["Cl", "2b", "1/3", "2/3", 0.7175]], "relaxed_in": "optB86b-vdW", "starting_structure": "a measured one from the Crystallography Open Database", "before_relaxation": {"space_group": "P6_3mc", "cell": {"a": 7.431, "c": 9.003}, "sites": [["Hg", "6c", 0.4959, 0.5041, 0], ["As", "2a", 0, 0, 0.0227], ["S", "2b", "1/3", "2/3", 0.1387], ["S", "6c", 0.1486, 0.8514, 0.3859], ["Cl", "2b", "1/3", "2/3", 0.7193]]}}, "values": {"volume_Å3_per_atom": 24.34, "density_g_per_cm3": 6.37, "formation_energy_eV_per_atom": -0.279, "band_gap_eV": 1.33, "least_direct_gap_eV": 1.73, "magnetic_order": "none"}, "measured": ["Measured at an unlisted temperature: a = 7.431 Å and c = 9.003 Å (Inorganic Chemistry, 2000; COD 4321633). The relaxed volume is 1.8% larger. In the measured cell, the relaxed fractional coordinates put every atom within 0.06 Å of its measured place."], "notes_on_the_results": {"notes": ["Relaxed Hg₃AsS₄Cl: space group P6_3mc, 18 atoms in the primitive cell, 24.34 Å³ per atom, 6.37 g/cm³", "Neighbours: Hg has 3 S (1 at 2.48 and 2 at 2.56 Å) and 2 Cl at 2.95 and 3.30 Å. As has 3 S at 2.31 Å [AsS₃ trigonal pyramid]. S1 has 3 Hg at 2.48 Å. S2 has 1 As at 2.31 Å and 2 Hg at 2.56 Å. Cl has 6 Hg (3 at 2.95 and 3 at 3.30 Å). The shortest Hg–Hg distance is 3.68 Å.", "Formation energy: −0.279 eV per atom, from β-Hg (space group I4/mmm; optB86b-vdW puts this form 20 meV per atom lower than α-Hg), grey As (space group R-3m), orthorhombic S₈ (space group Fddd) and Cl₂ molecules.", "Magnetism: no moments survive from a start with parallel spins.", "Band gap (optB86b-vdW): 1.33 eV, indirect, from K to a point near k = (0, 0, 0.3). The least direct gap is 1.73 eV, at a point near k = (0, 0, 0.3). Here k is in the reciprocal axes of the conventional cell."]}, "run_times": {"this_calculation": ["The learned potential PET-MAD, first guess at the structure, which DFT may not use (18 atoms): 10 s on 4 vCPUs (AMD EPYC).", "VASP, optB86b-vdW single point (18 atoms, 18 k-points, spin-polarised, light settings): 66 s on 32 vCPUs (Intel Xeon).", "The learned potential PET-OMat, finite-difference Hessian to precondition DFT's relaxation, 2 runs (18 atoms): 7 to 10 s each on 4 vCPUs (AMD EPYC).", "VASP, optB86b-vdW relaxation, 2 runs (18 atoms): 5.0 min (18 k-points, 5 steps) and 5.1 min (4×4×4 k-mesh, 3 steps) on 32 vCPUs.", "VASP, optB86b-vdW single point with band energies (18 atoms, 3×3×3 k-mesh, bands at 50 k-points): 3.7 min on 32 vCPUs (AMD EPYC).", "Together these used 8.0 vCPU-hours."]}}